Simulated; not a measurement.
{"film": "TiSi", "face": "TiSi(210)", "precursor": "TiBr4", "co_reactants": ["SiH2Cl2"], "about": "A calculated cycle of thermal atomic layer deposition (ALD), in growth on one face of the film itself, so it says nothing of nucleation on another material. Its values are calculated, and use a measurement only where they say so. The precursor and the process may never have been tried, and volatility wasn't calculated. * marks an adsorbed species, (g) a gas and (s) a solid. Formulas show which atoms are joined, and no multiple bonds.", "caveat": "In rev-vdW-DF2's tests of this slab with Cl, CO and an adatom, a finer k-mesh than the energies' moved an energy of adsorption by up to 0.005 eV (0.3%), a wider cell (where the site was the same) by 0.006 eV (0.4%), and more held layers by 0.03 eV (1.6%), where the percentages are of those energies' mean size.", "series": ["Thermal ALD on TiSi(210) with SiH2Cl2, in which the metal's precursor changes", "Thermal ALD on TiSi(210) from TiBr4, in which the co-reactant changes", "Thermal ALD from TiBr4 and SiH2Cl2, in which the film or its face changes"], "conditions": "TiBr4 at 10 Pa for 2 s, then SiH2Cl2 at 100 Pa for 10 s, each followed by 5 s in vacuum.", "method": {"slab": "The slab was cut from the crystal at rev-vdW-DF2's lattice (a = 6.520, b = 3.632, c = 4.994 Å), and is 8.2 Å thick, with its lowest 56% of atoms held and Si outermost. In rev-vdW-DF2 it had the lowest surface energy of 38 endings of 9 low-index faces that aren't polar, each in its smallest cell, at chemical potentials midway between those of the film's equilibria with its two neighbouring solids.", "dft": "Plane-wave PAW DFT in our DFT code. Each adsorbed fragment and each step was calculated alone on a slab about 11 to 14 Å wide. Learned potentials proposed poses and paths, and rev-vdW-DF2 gave the structures and the adsorbates' harmonic vibrations. r²SCAN+rVV10, optB88-vdW and RPBE are single points on those. optB88-vdW is close kin to rev-vdW-DF2, so their agreement shows little. RPBE has no dispersion, and can leave a molecule unbound on those structures, which acts as a false barrier to its landing, so its kinetics means little for bulky precursors.", "network": "The steps were listed by rule: the loss of each ligand, the scissions of small fragments, chosen transfers of H and of ligands, and the ways to volatile products. A step outside that list may be faster. A metal complex or silane that any of our cycles doses is taken only in the pose in which it lands, even where a step makes it on the face. Some have a form that is lower by 0.2 to about 2 eV, so such a step can be far too slow.", "rates": "Harmonic transition-state theory, on the adsorbates' own modes less a saddle's lowest, with those under 50 cm⁻¹ raised to that, and ideal gases with their full entropy. There's no tunnelling, and equivalent paths count once. Diffusion and a molecule's landing in its adsorbed state are assumed to have no barrier. An atom joins or leaves a solid, with no barrier, as a bare adatom. On a flat face a lone one usually lies well above the solid, so the last ligand may leave more easily at a real step or island. A metal atom can also do so with one of the face's O, as at a kink, and in a further run with one halogen. Either can give etching, which may or may not be real. Where DFT's layers of a compound film's own elements, or of Al or Zn, gather into islands, atoms also pass straight between those and the solids, which can speed etching as well as growth, though a step's values are a lone adatom's. Other atoms first have to leave theirs.", "simulation": "Our own mean-field rate equations, with 15 sites a nm² and nothing fitted to measurements, ran from the clean face for up to 100 cycles. Residues can go on building up for thousands, so even a growth that isn't marked as still changing may later fall, or stop. By-products never return, one with a metal, Si or B but no C or H leaves no faster than its vapour pressure in that functional allows (where it isn't also a reactant, and the calculated solids and 100 Pa of O2 can make it up; RPBE's is often many powers of ten above the others', and can give false etching), and the face keeps its structure. In a cycle, residues stay on top and block the face, and a solid that their chemical potentials favour is only noted. The precursor was also run by itself, on the steps that all its cycles on this face share, and once more with its metal's carbides, nitrides, oxides and phosphides free to grow and one atomic layer of the film within reach. Any carbon of its own can also become graphite, with no barrier, in a third such run, and in no other. In those three its own O, and its N except on a nitride, are crowded as its other fragments are. No other solid has a surface of its own, so the model can miss the growth of an oxide that ends a real window. The cycles ended sooner only where they repeated exactly, or were very slow to integrate. Any others are marked as still changing if their deposit varied by over 5% plus 0.005 atoms a nm² in the last 30, unless they swing. A swing's mean can depend on the time steps. The metal and each calculated compound of the film's two elements can grow, with no barrier to nucleation or to mixing, though a bare metal atom reaches a compound only through its pure solid, and one atomic layer of the earlier film can react in each cycle, or in the whole of a reactant's run by itself. Many windows rest on that depth. Si or B that nothing takes up stays adsorbed, so its dose limits itself by assumption. Bare foreign adatoms that are under 1e-20 a site name no solid, unless the face also holds islands of them, or bare carbon chains.", "crowding": "A fragment's binding weakens as in DFT's layers of it, or of one with the same two or more atoms other than H, and steeply beyond the densest, which a small cell can make too sharp for a large ligand. Any other, and NH3, is raised by the layer's spreading pressure times its van der Waals footprint, and if it's volatile by at most its binding. Any attraction in DFT's layers is left out, unless single atoms gather into islands. A gas with a calculated vapour pressure counts as volatile above 1e-4 Pa, a sharp switch that can itself start or stop the growth. Only this cycle's own layers lend their curves, so another cycle on this face may crowd the same fragment differently. A molecule that may lie on top of the layer takes almost no room, so one that evaporates slowly can pile up past a layer. A metal complex's saddle is raised as its reactants are, and any other by the mean of its two sides. There are no hydrogen bonds between unlike species, so NH3 and H2O are hindered too much. In 5678 of our rev-vdW-DF2 calculations of a fragment or a saddle in a layer of another, made after this rule was chosen, the mean rise was 0.52 eV, and 0.80 eV by this rule, whose mean error was 0.50 eV (77% of the rises' mean size). 40% of those layers were of O, CO, Cl or F, and 75% on pure metals. A full layer can jam, since a step's products need their whole size in it, which can give a false lack of growth. Growth can be very sensitive to those sizes: making one residue 7% smaller cut one cycle's a hundredfold, and giving fragments that differ only in H their own sizes, in place of one, moved some onsets by over 200 K, in several functionals alike. The model also assumes that H crowds only H, that bare metal atoms crowd only each other, that a co-reactant's own O, N, halogen, Si, B, Al or Zn species crowd only each other (but for O beside a halide or oxide precursor), and that all the rest crowd each other. In DFT's layers those groups do crowd each other. The assumption stands in for a real layer's defects and for reactions on top of it, so the groups' amounts can add up to more than a real face holds. One further run has a single group."}, "checks_against_measurements": ["This model missed our pass mark against published processes (70% of each outcome right, and temperatures within 50 K, better than guessing their median and 75% in order). So did an earlier version, whose cases guided its changes. It ran at its own doses, on flat faces, and is fitted to no case, but wasn't built blind to any. Growth counted, self-limited or not, at any temperature that the paper tried, unless one foreign solid stayed favoured. The figures are rev-vdW-DF2's. Its new cases are too few for a pass. Of 6 processes that grew the metal, it grew it in 3, but all of those are just old cases with one more dose. In 6 that grew an oxide or a nitride, it grew no metal, but nothing else either. For 7 precursors, its temperatures of decomposition were a mean 219 K from the published ones (42% of the absolute temperature; +162 K with its sign), or 120 K (23%; +40 K) if their carbon can become graphite, against 85 K for guessing their median. Many of the published ones are only upper bounds, and one is disputed. On the old cases, which are no test of the changes, it grew the metal in 19 of the 24 that did (RPBE in 4, and rev-vdW-DF2 in 2 if every adsorbate crowds every other), and wrongly in 3 of the 11 that didn't. It was off by 78 K (16%; +58 K) in 18 lowest reported temperatures of growth, against 47 K for guessing, and by 267 K (50%; +255 K) in 8 of decomposition, or 126 K (24%; +37 K) with graphite, against 86 K. Temperatures outside 50 to 650 °C count as those ends, and without graphite 9 of the 15 precursors didn't decompose below 650 °C. Most of the processes that grew the metal burn the ligands of Ru, Rh or Ir, and none confirms the model's growth from a chloride, or of a silicide or an aluminide.", "The model also missed our pass mark on published processes for Co, Cu, Ni, Pt, W and four nitrides, with no silicide or aluminide among them. They were listed beforehand, but the model was then changed after runs on closely related cycles, and a few weren't calculated. In rev-vdW-DF2 it grew the metal in 13 of 15 that did (7 if every adsorbate crowds every other, and 4 in RPBE), though two of those were only a Cu precursor's own decomposition. The count stayed at 13 until more of nitrogen's steps were added, which made it 14, but that came after these results had been seen, so the gain is no test. It grew the metal in just 2 of 12 more that had been set aside as poorer tests. It grew a conducting nitride in 2 of 10 that did, and only from 450 °C. Of 28 that gave an oxide, another nitride or nothing, it wrongly grew the conductor in 11 (4 with that crowding), and nothing in 14. With O₂ or O₃ as the only co-reactant, all 12 processes of Co, Cu, Ni and W really gave oxides, but it gave the metal in 7. It was off by a mean 122 K (23% of the absolute temperature; +89 K with its sign) in 11 lowest reported temperatures of growth, most of all on the nitrides, against 79 K for guessing their median. In 11 temperatures of decomposition, many only bounds and none on Cu or Ni, it was off by 264 K (51%; +264 K), or 135 K (26%; +84 K) with graphite, against 66 K. Those figures count as 650 °C the 2 that didn't grow below that, and the 7 that didn't decompose (1 with graphite).", "Against the tabulated enthalpies of 26 whole reactions of 12 precursors (halides, carbonyls and RuO₄), for each molecule of precursor, the mean absolute error was 1.57 eV (47% of the mean size) in rev-vdW-DF2, 1.59 (47%) in r²SCAN+rVV10, 1.94 (57%) in optB88-vdW and 1.76 (52%) in RPBE. Every one was too far uphill in every method, so the methods' spread doesn't show this error. VASP repeated three of them in all but RPBE, and was a further 0.05 to 0.36 eV uphill (2% to 13% of the error). In rev-vdW-DF2, 93 differences between them of over 0.3 eV (5.1 on average) were 15% off, and 95% had the right sign. So rev-vdW-DF2 missed our pass mark (0.5 eV and 15%). For 3 that burn two precursors' ligands, the mean absolute error was 5.53 eV (8.9% of the mean size) in rev-vdW-DF2, 4.46 (7.1%) in r²SCAN+rVV10, 5.67 (9.1%) in optB88-vdW and 4.88 (7.8%) in RPBE. So rev-vdW-DF2 missed our pass mark (the same).", "Against 15 barriers of small molecules on Ru, Rh, Ir and NiAl, derived from measurements (three are those of functionals that match molecular beams, one of them RPBE), the mean absolute error was 0.41 eV (46% of the mean size) in rev-vdW-DF2, 0.50 (55%) in r²SCAN+rVV10, 0.35 (39%) in optB88-vdW and 0.16 (18%) in RPBE. On average rev-vdW-DF2 put the 7 from the gas 0.56 eV (77%) too low, the 5 splittings on the surface 0.29 eV (31%) too low and the 3 recombinations 0.28 eV (22%) too high. In rev-vdW-DF2, 29 differences between them of over 0.2 eV (0.87 on average) were 58% off, and 86% had the right sign. So rev-vdW-DF2 missed our pass mark (0.2 eV and 25%, with differences under 50% off and 85% right in sign). RPBE met it. Trends between faces are barely tested. No measured case had a halogen, a precursor or a large ligand, or was on Mo or a silicide.", "Against 9 binding energies of H, O and small molecules on Ru, Rh and Ir, derived from measurements, the mean absolute error was 0.33 eV (29% of the mean size) in rev-vdW-DF2, 0.49 (43%) in r²SCAN+rVV10, 0.33 (29%) in optB88-vdW and 0.29 (25%) in RPBE. In rev-vdW-DF2, all of them were too strong. RPBE's error is mostly that of NH₃ and two alkanes, which it binds too weakly or not at all. In rev-vdW-DF2, 7 differences between them of over 0.2 eV (0.61 on average) were 25% off, and 100% had the right sign. So rev-vdW-DF2 missed our pass mark (0.2 eV and 25%, with differences under 50% off and 85% right in sign). Trends between faces are barely tested. No measured case had a halogen, a precursor or a large ligand, or was on Mo or a compound."], "this_network": {"fragments": 48, "steps": {"with a saddle": 61, "with no saddle on their lowest proposed path": 1, "with an estimated top": 4, "dropped, since a fragment of theirs falls apart by itself": 2}, "layers": 8}, "how_steps_are_given": "Each functional's list is the reaction energy and the barrier (electronic, in eV), and log10 of the rate constant per second at 200, 300 and 400 °C. All are for the bare face, and count from reactants that lie apart, so crowding changes them. A rate is the constant times each reactant's coverage, and a landing's is for one site at its dose's pressure. The bonds and the prefactor are rev-vdW-DF2's, and the prefactor goes with the electronic barrier at 300 °C. The lists of fastest steps rank only scissions, chosen transfers and desorption, and not additions or most other reverse steps, which may be faster.", "cycle": {"simulation": "rev-vdW-DF2's at 400 °C", "outcome": "no growth of TiSi", "route": "A closed route for one unit of film, which doesn't run at any useful rate. It's pieced together from the commonest steps in any of that simulation's cycles, with a preference for taking up a co-reactant and for ordinary by-products.", "net": {"reaction": "TiBr4(g) + 9/2 SiH2Cl2(g) → TiSi(s) + 3 SiHCl3(g) + 1/2 SiBr2(g) + 3/2 H2(g) + 3 HBr(g)", "electronic energy, and free energy at 200, 300 and 400 °C with each gas at 1 bar, in eV": {"rev-vdW-DF2": [2.92, 1.5, 1.24, 0.98], "r²SCAN+rVV10": [3.24, 1.82, 1.56, 1.3], "optB88-vdW": [3.35, 1.93, 1.67, 1.41], "RPBE": [3.19, 1.77, 1.51, 1.25]}, "agreement": "The functionals agree on the sign at 300 °C, where they differ by up to 0.43 eV, or 29% of its mean size.", "by_other_methods": {"about": "Enthalpy at 298 K, partly from measurement. The gases and the solid's free atoms are in each method, in Gaussians, with rev-vdW-DF2's vibrations. The atoms condense by their elements' measured enthalpies of sublimation (CRC Handbook, 2000), and a compound forms from its elements in rev-vdW-DF2. It has no spin–orbit coupling, whose lowering of a heavy atom would put deposition further downhill. No rate or simulation uses it. Against the tabulated enthalpies of 12 reductions of gaseous halides and oxides by H₂, the mean absolute error was 0.46 eV (20% of the mean size) in ωB97M-V, 0.55 (23%) in ωB97M(2) and 0.35 (15%) in CCSD(T). So ωB97M-V missed our pass mark (0.5 eV and 15%). On the 26 reactions by which the slabs' methods were checked, the mean absolute error was 0.72 eV (21% of the mean size) in ωB97M-V, 0.85 (25%) in ωB97M(2) and 0.32 (9.4%) in CCSD(T). On the 3 that burn ligands, the mean absolute error was 1.68 eV (2.7% of the mean size) in ωB97M-V, 1.68 (2.7%) in ωB97M(2) and 0.32 (2.1%) in CCSD(T) (on the 1 that gave a value). No scored case had Rh or Ir.", "enthalpy_at_25_°C_eV": {"CCSD(T)": 2.41, "ωB97M-V": 1.72, "ωB97M(2)": 2.51}}}, "doses": [{"dose": "TiBr4", "sum": "TiBr4(g) + 1/2 Si* → TiBr3* + 1/2 SiBr2(g)", "steps": [{"step": "TiBr4(g) → TiBr4*", "rev-vdW-DF2": [-2.52, 0.0, 3.6, 3.6, 3.5], "r²SCAN+rVV10": [-2.5, 0.0, 3.6, 3.6, 3.5], "optB88-vdW": [-2.49, 0.0, 3.6, 3.6, 3.5], "RPBE": [-0.67, 0.0, 3.6, 3.6, 3.5]}, {"step": "TiBr4* → TiBr3* + Br*", "times": "1/2", "rev-vdW-DF2": [-0.24, 0.13, 11.1, 11.4, 11.6], "r²SCAN+rVV10": [-0.33, 0.05, 12.0, 12.1, 12.2], "optB88-vdW": [-0.29, 0.08, 11.7, 11.8, 11.9], "RPBE": [-0.53, 0.0, 12.5, 12.5, 12.6], "bonds_at_the_saddle": "Ti–Br 3.24 Å", "log10_prefactor": 12.5}, {"step": "TiBr4* + Si* → TiBr3* + SiBr*", "times": "1/2", "rev-vdW-DF2": [0.0, 0.58, 6.0, 7.1, 7.8], "r²SCAN+rVV10": [0.0, 0.52, 6.6, 7.6, 8.3], "optB88-vdW": [-0.05, 0.55, 6.3, 7.3, 8.0], "RPBE": [-0.23, 0.41, 7.8, 8.5, 9.1], "bonds_at_the_saddle": "Ti–Br 3.29 Å, Br–Si 2.36 Å", "log10_prefactor": 12.2}, {"step": "SiBr* + Br* → SiBr2*", "times": "1/2", "rev-vdW-DF2": [-0.05, 0.07, 11.9, 12.0, 12.1], "r²SCAN+rVV10": [-0.05, 0.13, 11.3, 11.5, 11.7], "optB88-vdW": [0.01, 0.1, 11.6, 11.8, 11.9], "RPBE": [0.04, 0.18, 10.7, 11.1, 11.3], "bonds_at_the_saddle": "Br–Si 3.13 Å", "log10_prefactor": 12.7}, {"step": "SiBr2* → SiBr2(g)", "times": "1/2", "rev-vdW-DF2": [2.7, 2.7, -10.9, -6.1, -2.7], "r²SCAN+rVV10": [2.84, 2.84, -12.3, -7.3, -3.7], "optB88-vdW": [2.65, 2.65, -10.3, -5.6, -2.3], "RPBE": [1.63, 1.63, 0.5, 3.3, 5.3], "log10_prefactor": 17.7}]}, {"dose": "SiH2Cl2", "sum": "TiBr3* + 9/2 SiH2Cl2(g) → TiSi(s) + 3 SiHCl3(g) + 3/2 H2(g) + 3 HBr(g) + 1/2 Si*", "steps": [{"step": "TiBr3* → TiBr2* + Br*", "rev-vdW-DF2": [0.45, 0.48, 7.5, 8.4, 9.0], "r²SCAN+rVV10": [0.52, 0.59, 6.3, 7.4, 8.1], "optB88-vdW": [0.43, 0.5, 7.3, 8.2, 8.9], "RPBE": [0.29, 0.53, 6.9, 7.9, 8.6], "bonds_at_the_saddle": "Ti–Br 3.28 Å", "log10_prefactor": 12.6}, {"step": "SiH2Cl2(g) → SiH2Cl2*", "times": "9/2", "rev-vdW-DF2": [-1.51, 0.0, 4.9, 4.9, 4.8], "r²SCAN+rVV10": [-1.48, 0.0, 4.9, 4.9, 4.8], "optB88-vdW": [-1.44, 0.0, 4.9, 4.9, 4.8], "RPBE": [-0.38, 0.0, 4.5, 3.9, 3.6]}, {"step": "SiH2Cl2* → SiHCl2* + H*", "times": "9/2", "rev-vdW-DF2": [-0.18, 0.01, 13.0, 13.1, 13.1], "r²SCAN+rVV10": [-0.15, 0.03, 13.0, 13.0, 13.0], "optB88-vdW": [-0.2, 0.02, 13.0, 13.0, 13.0], "RPBE": [-0.14, 0.02, 13.0, 13.0, 13.0], "bonds_at_the_saddle": "Si–H 1.85 Å", "log10_prefactor": 13.2}, {"step": "SiHCl2* → SiHCl* + Cl*", "times": "3/2", "rev-vdW-DF2": [-0.05, 0.15, 11.5, 11.7, 11.9], "r²SCAN+rVV10": [-0.05, 0.2, 10.9, 11.2, 11.5], "optB88-vdW": [-0.08, 0.13, 11.6, 11.8, 12.0], "RPBE": [-0.14, 0.16, 11.3, 11.6, 11.8], "bonds_at_the_saddle": "Cl–Si 2.80 Å", "log10_prefactor": 13.0}, {"step": "SiHCl2* → SiCl2* + H*", "times": "3", "rev-vdW-DF2": [0.12, 0.51, 8.5, 9.4, 10.0], "r²SCAN+rVV10": [0.2, 0.47, 8.9, 9.7, 10.3], "optB88-vdW": [0.19, 0.58, 7.7, 8.7, 9.4], "RPBE": [0.23, 0.36, 10.0, 10.6, 11.0], "bonds_at_the_saddle": "Si–H 2.01 Å", "log10_prefactor": 13.8}, {"step": "TiBr2* → TiBr* + Br*", "rev-vdW-DF2": [1.06, 1.06, 2.0, 3.9, 5.2], "r²SCAN+rVV10": [0.96, 0.96, 3.3, 5.2, 6.4], "optB88-vdW": [1.02, 1.02, 2.7, 4.5, 5.7], "RPBE": [0.96, 0.96, 2.8, 4.6, 5.8], "bonds_at_the_saddle": "Ti–Br 3.99 Å", "log10_prefactor": 13.3}, {"step": "SiHCl* → SiH* + Cl*", "times": "3/2", "rev-vdW-DF2": [0.0, 0.05, 12.2, 12.3, 12.3], "r²SCAN+rVV10": [0.05, 0.15, 11.2, 11.4, 11.6], "optB88-vdW": [-0.03, 0.08, 12.0, 12.1, 12.2], "RPBE": [0.02, 0.18, 10.8, 11.2, 11.4], "bonds_at_the_saddle": "Si–Cl 2.88 Å", "log10_prefactor": 12.7}, {"step": "SiCl2* + Cl* → SiCl3*", "times": "3", "rev-vdW-DF2": [0.13, 0.25, 9.8, 10.2, 10.6], "r²SCAN+rVV10": [0.04, 0.21, 10.2, 10.6, 10.9], "optB88-vdW": [0.14, 0.24, 9.8, 10.3, 10.6], "RPBE": [0.04, 0.15, 10.8, 11.1, 11.3], "bonds_at_the_saddle": "Si–Cl 2.85 Å", "log10_prefactor": 12.4}, {"step": "TiBr* → Ti* + Br*", "rev-vdW-DF2": [1.04, 1.07, 1.0, 3.0, 4.4], "r²SCAN+rVV10": [1.15, 1.2, -0.4, 1.8, 3.4], "optB88-vdW": [1.02, 1.08, 0.9, 2.9, 4.3], "RPBE": [1.06, 1.17, -0.1, 2.1, 3.6], "bonds_at_the_saddle": "Ti–Br 5.14 Å", "log10_prefactor": 12.4}, {"step": "SiH* → Si* + H*", "times": "3/2", "rev-vdW-DF2": [-0.08, 0.28, 10.8, 11.2, 11.5], "r²SCAN+rVV10": [-0.12, 0.32, 10.4, 10.9, 11.3], "optB88-vdW": [-0.01, 0.36, 9.9, 10.5, 10.9], "RPBE": [-0.06, 0.32, 10.3, 10.8, 11.2], "bonds_at_the_saddle": "Si–H 2.03 Å", "log10_prefactor": 13.7}, {"step": "SiCl3* + H* → SiHCl3*", "times": "3", "rev-vdW-DF2": [0.38, 0.4, 8.6, 9.3, 9.8], "r²SCAN+rVV10": [0.33, 0.36, 9.0, 9.7, 10.2], "optB88-vdW": [0.41, 0.43, 8.3, 9.1, 9.6], "RPBE": [0.35, 0.38, 8.8, 9.5, 10.0], "bonds_at_the_saddle": "Si–H 1.83 Å", "log10_prefactor": 12.8}, {"step": "SiHCl3* → SiHCl3(g)", "times": "3", "rev-vdW-DF2": [1.45, 1.45, 1.7, 4.3, 6.1], "r²SCAN+rVV10": [1.39, 1.39, 2.4, 4.8, 6.5], "optB88-vdW": [1.4, 1.4, 2.3, 4.8, 6.5], "RPBE": [0.21, 0.21, 13.0, 13.1, 13.1], "log10_prefactor": 17.1}, {"step": "Br* + H* → HBr*", "times": "3", "rev-vdW-DF2": [1.27, 1.32, -0.2, 2.2, 4.0], "r²SCAN+rVV10": [1.31, 1.36, -0.7, 1.9, 3.7], "optB88-vdW": [1.31, 1.36, -0.7, 1.9, 3.7], "RPBE": [1.16, 1.2, 1.0, 3.3, 4.9], "bonds_at_the_saddle": "Br–H 1.46 Å", "log10_prefactor": 13.8}, {"step": "HBr* → HBr(g)", "times": "3", "rev-vdW-DF2": [0.53, 0.53, 9.5, 10.3, 10.9], "r²SCAN+rVV10": [0.56, 0.56, 9.2, 10.1, 10.7], "optB88-vdW": [0.56, 0.56, 9.2, 10.1, 10.7], "RPBE": [0.1, 0.1, 13.0, 13.1, 13.1], "log10_prefactor": 15.0}, {"step": "2 H* → H2*", "times": "3/2", "rev-vdW-DF2": [0.11, 0.74, 6.3, 7.6, 8.5], "r²SCAN+rVV10": [0.14, 0.79, 5.8, 7.2, 8.2], "optB88-vdW": [0.07, 0.74, 6.3, 7.6, 8.6], "RPBE": [-0.01, 0.69, 6.8, 8.0, 8.9], "bonds_at_the_saddle": "H–H 1.36 Å", "log10_prefactor": 14.1}, {"step": "H2* → H2(g)", "times": "3/2", "rev-vdW-DF2": [0.38, 0.38, 11.3, 11.9, 12.2], "r²SCAN+rVV10": [0.42, 0.42, 10.9, 11.5, 12.0], "optB88-vdW": [0.36, 0.36, 11.6, 12.1, 12.4], "RPBE": [0.17, 0.17, 13.0, 13.1, 13.1], "log10_prefactor": 15.2}, {"step": "Ti* → Ti(s)", "reaction_energy_eV": {"rev-vdW-DF2": -1.12, "r²SCAN+rVV10": -0.99, "optB88-vdW": -1.12, "RPBE": -1.08}}, {"step": "1/2 Ti(s) + Si* → 1/2 TiSi2(s)", "times": "2", "reaction_energy_eV": {"rev-vdW-DF2": -1.04, "r²SCAN+rVV10": -1.15, "optB88-vdW": -0.98, "RPBE": -1.05}}, {"step": "TiSi2(s) → TiSi(s) + Si*", "reaction_energy_eV": {"rev-vdW-DF2": 0.32, "r²SCAN+rVV10": 0.33, "optB88-vdW": 0.24, "RPBE": 0.34}}]}]}, "competing_reactions": {"fastest_steps_of_each_reactant_and_ligand": {"TiBr4*": [{"step": "TiBr4* → TiBr3* + Br*", "values": "as above"}, {"step": "TiBr4* + Si* → TiBr3* + SiBr*", "values": "as above"}, {"step": "TiBr4* + SiH3* → TiBr3* + SiH3Br*", "rev-vdW-DF2": [-0.07, 0.75, 4.7, 6.2, 7.2], "r²SCAN+rVV10": [-0.14, 0.82, 3.9, 5.5, 6.6], "optB88-vdW": [-0.07, 0.7, 5.3, 6.6, 7.6], "RPBE": [-0.29, 0.73, 4.9, 6.3, 7.3], "bonds_at_the_saddle": "Ti–Br 3.58 Å, Br–Si 3.03 Å", "log10_prefactor": 12.8}, {"step": "TiBr4* → TiBr4(g)", "rev-vdW-DF2": [2.52, 2.52, -8.7, -4.2, -1.1], "r²SCAN+rVV10": [2.5, 2.5, -8.5, -4.0, -0.9], "optB88-vdW": [2.49, 2.49, -8.4, -3.9, -0.8], "RPBE": [0.67, 0.67, 11.1, 12.1, 12.8], "log10_prefactor": 18.0}], "SiH2Cl2*": [{"step": "SiH2Cl2* → SiHCl2* + H*", "values": "as above"}, {"step": "SiH2Cl2* → SiH2Cl* + Cl*", "rev-vdW-DF2": [-0.32, 0.14, 11.3, 11.5, 11.7], "r²SCAN+rVV10": [-0.29, 0.11, 11.5, 11.7, 11.8], "optB88-vdW": [-0.39, 0.16, 11.1, 11.4, 11.5], "RPBE": [-0.41, 0.04, 12.3, 12.4, 12.4], "bonds_at_the_saddle": "Si–Cl 2.73 Å", "log10_prefactor": 12.7}, {"step": "SiH2Cl2* → SiH2Cl2(g)", "rev-vdW-DF2": [1.51, 1.51, 1.3, 4.0, 5.9], "r²SCAN+rVV10": [1.48, 1.48, 1.7, 4.3, 6.1], "optB88-vdW": [1.44, 1.44, 2.0, 4.6, 6.4], "RPBE": [0.38, 0.38, 13.0, 13.1, 13.1], "log10_prefactor": 17.3}]}, "the_precursor_alone": {"about": "One dose and purge of the precursor on the clean face at 400 °C, in rev-vdW-DF2's simulation.", "gases_given_off_less_taken_up_per_nm2": {"TiBr4(g)": -1.7, "TiBr3(g)": 0.56}, "left_on_each_nm2": {"Br*": 1.7, "TiBr3*": 1.1, "Si*": 0.32}, "one_of_its_routes": "TiBr4(g) → TiBr3* + Br*", "steps": [{"step": "TiBr4(g) → TiBr4*", "values": "as above"}, {"step": "TiBr4* → TiBr3* + Br*", "values": "as above"}]}, "by_thermodynamics": {"about": "Each reactant's most favourable overall reaction by itself or with the film, whatever its rate, among the calculated solids and this network's gases, by rev-vdW-DF2's free energy at 300 °C.", "TiBr4": "none", "SiH2Cl2": {"reaction": "2 TiSi(s) + SiH2Cl2(g) → 3/2 TiSi2(s) + 1/2 TiCl4(g) + H2(g)", "electronic energy, and free energy at 200, 300 and 400 °C with each gas at 1 bar, in eV": {"rev-vdW-DF2": [-0.42, -0.69, -0.74, -0.79], "r²SCAN+rVV10": [-0.25, -0.52, -0.57, -0.62], "optB88-vdW": [-0.25, -0.52, -0.57, -0.62], "RPBE": [-0.28, -0.55, -0.6, -0.65]}, "agreement": "The functionals agree on the sign at 300 °C, where they differ by up to 0.17 eV, or 27% of its mean size."}}, "decomposition_in_the_gas": {"method": "Single points in Gaussian bases in our DFT code, on PBE0-D3(BJ) structures, for the single steps that a search with the learned potential OrbMol-v2 found likeliest. Saddles have transition-state theory's rates, and bonds that break without one a ceiling, from rejoining at every collision. The rates are for 10 Pa of the vapour in 100 Pa of N2, and are forward ones alone, so less is lost where the products rejoin. Surfaces, chains and routes of several steps aren't counted, and can be far faster. Against 5 measured rates of silanes' and aluminium alkyls' eliminations at high pressure, the rates were off by a mean factor of 18.1 in ωB97M-V, 19.8 in PBE0-D3(BJ) and 86.0 in r²SCAN-D4. As free-energy barriers, in ωB97M-V, 8 differences between them of over 0.2 eV (0.68 on average) were 29% off, and 100% had the right sign. So ωB97M-V missed our pass mark (tenfold, with differences under 50% off and 85% right in sign). No transition metal's rate was checked, nor the slowing at low pressure. These rates aren't in the simulation.", "TiBr4": {"fastest_at_400_°C": "TiBr4 → TiBr3 + Br", "doubts": ["Some of these results are doubtful; see the notes after them."], "log10 of a ceiling on the calculated channels' forward rate per second at 200, 300 and 400 °C": {"ωB97M-V": [-13.8, -9.1, -5.9], "PBE0-D3(BJ)": [-16.9, -11.6, -7.9], "r²SCAN-D4": [-20.5, -14.4, -10.3], "ωB97M(2)": [-18.9, -13.2, -9.3], "CCSD(T)": [-18.2, -12.6, -8.8]}, "notes_on_the_results": {"doubts": ["ωB97M-V's energy of TiBr4 → TiBr3 + Br is 44 kJ/mol below CCSD(T)'s 334 (both electronic), so the main value is unsure."]}}, "SiH2Cl2": {"fastest_at_400_°C": "SiH2Cl2 → SiHCl + HCl", "log10 of the calculated channels' forward rate per second at 200, 300 and 400 °C": {"ωB97M-V": [-18.9, -13.3, -9.4], "PBE0-D3(BJ)": [-17.4, -12.1, -8.4], "r²SCAN-D4": [-18.2, -12.7, -8.9], "ωB97M(2)": [-19.7, -14.0, -10.0], "CCSD(T)": [-19.3, -13.6, -9.7]}}}}, "simulated_growth": {"about": "Simulated every 25 °C. Growth is the metal's atoms a nm² in the last cycle, and counts from 0.15. It's unlimited, as in chemical vapour deposition, if it's over 30 or if a dose of the precursor by itself still deposits over a quarter as much after 200 to 1,900 s of it, on the shared steps, which lack any traps or routes that this cycle's add. That deposit may then still be changing, by tenfold or more. What one reactant deposits otherwise is named at about that share, and etching is a net loss of the metal. Such rates assume an endless supply of gas. Self-limited growth needn't be saturated, since the cycle may clear the residues that stop a reactant by itself. A window is where growth is self-limited, the metal's share of the deposit is within 9 at.% of the film's, the precursor doesn't go on depositing with its residues, and no foreign solid is named. One is named only if it's favoured at the end of every dose (in unlimited growth, of the precursor's), among the elements and the incomplete set of compounds, nearly all binary, that were calculated. The face also has to hold over one atom a nm² of each of its foreign elements, even if only in whole ligands, so a solid may be favoured within a window too. Of several, the one that gains most for each of its atoms is named, though another may be more stable. All four functionals put every checked deposition from a halide, a carbonyl or RuO4 too far uphill, by about half of its enthalpy's mean size, so a lack of growth, or etching, may be false even where they agree.", "rev-vdW-DF2": {"outcomes": {"50 to 525 °C": "no growth of TiSi", "550 °C": "no growth of TiSi; a dose converts or removes nearly all of the main solid within reach, so the amounts may depend on that assumed depth", "575 to 650 °C": "etching; a dose converts or removes nearly all of the main solid within reach, so the amounts may depend on that assumed depth"}, "°C": [100, 150, 200, 250, 300, 350, 400], "Ti in a cycle": [0, 0, 0, 0, 0, 0, 0], "Si in a cycle": [0, 0, 0, 0, 0, 0, 0.007], "Ti from the precursor alone": [0, 0, 0, 0, 0, 0, -0.0094], "at_400_°C_where_the_cycles_give_no_growth": {"left_on_each_nm2": {"Si*": 14, "TiBr3*": 1.6, "Br*": 0.37}, "most_limiting_step": "HBr* → HBr(g), in the dose and purge of SiH2Cl2. Its barrier on the bare face is 0.53 eV. Made ten times faster both ways, it raises the growth a few cycles later from 0.0035 to 0.093, the most of 24 tried that pile up no residue. Over the last 20 of 200 more cycles the mean growth is 0.093 with that haste, and 0.0035 without."}}, "r²SCAN+rVV10": {"outcomes": {"50 to 500 °C": "no growth of TiSi", "525 °C": "no growth of TiSi; a dose converts or removes nearly all of the main solid within reach, so the amounts may depend on that assumed depth", "550 to 650 °C": "etching; a dose converts or removes nearly all of the main solid within reach, so the amounts may depend on that assumed depth"}, "°C": [100, 150, 200, 250, 300, 350, 400], "Ti in a cycle": [0, 0, 0, 0, 0, 0, 0], "Si in a cycle": [0, 0, 0, 0, 0, 0, 0], "Ti from the precursor alone": [0, 0, 0, 0, 0, -0.008, -0.037], "at_400_°C_where_the_cycles_give_no_growth": {"left_on_each_nm2": {"Si*": 14, "Br*": 3.3}}}, "optB88-vdW": {"outcomes": {"50 to 425 °C": "no growth of TiSi", "450 °C": "self-limited growth, off the film's composition", "475 to 525 °C": "no growth of TiSi; a dose converts or removes nearly all of the main solid within reach, so the amounts may depend on that assumed depth", "550 to 650 °C": "etching; a dose converts or removes nearly all of the main solid within reach, so the amounts may depend on that assumed depth"}, "°C": [100, 150, 200, 250, 300, 350, 400], "Ti in a cycle": [0, 0, 0, 0, 0, 0, 0.0075], "Si in a cycle": [0, 0, 0, 0, 0, 0, 0.015], "Ti from the precursor alone": [0, 0, 0, 0, 0, 0, -0.019], "at_400_°C_where_the_cycles_give_no_growth": {"left_on_each_nm2": {"Si*": 14, "TiBr3*": 1.7, "Br*": 0.4}, "most_limiting_step": "HBr* → HBr(g), in the dose and purge of SiH2Cl2. Its barrier on the bare face is 0.56 eV. Made ten times faster both ways, it raises the growth a few cycles later from 0.0075 to 0.098, the most of 24 tried that pile up no residue. Over the last 20 of 200 more cycles the mean growth is 0.098 with that haste, and 0.0075 without."}}, "RPBE": {"outcomes": {"50 to 375 °C": "no growth of TiSi", "400 to 425 °C": "no growth of TiSi; a dose converts or removes nearly all of the main solid within reach, so the amounts may depend on that assumed depth", "450 to 650 °C": "etching; a dose converts or removes nearly all of the main solid within reach, so the amounts may depend on that assumed depth"}, "°C": [100, 150, 200, 250, 300, 350, 400], "Ti in a cycle": [0, 0, 0, 0, 0, 0, 0], "Si in a cycle": [0, 0, 0, 0, 0, 0, 0], "Ti from the precursor alone": [0, 0, 0, 0, 0, -0.051, "etches all within reach"], "at_400_°C_where_the_cycles_give_no_growth": {"left_on_each_nm2": {"Si*": 14}}}, "rev-vdW-DF2, if every adsorbate crowds every other": {"50 to 525 °C": "no growth of TiSi", "550 °C": "no growth of TiSi; a dose converts or removes nearly all of the main solid within reach, so the amounts may depend on that assumed depth", "575 to 650 °C": "etching; a dose converts or removes nearly all of the main solid within reach, so the amounts may depend on that assumed depth"}, "rev-vdW-DF2, if a metal atom can join or leave the film with one halogen, as at a kink": {"50 to 275 °C": "no growth of TiSi", "300 to 450 °C": "self-limited growth, off the film's composition", "475 to 525 °C": "etching", "550 to 650 °C": "etching; a dose converts or removes nearly all of the main solid within reach, so the amounts may depend on that assumed depth"}}, "one_simulated_cycle": {"about": "Cycle 17 of rev-vdW-DF2's simulation at 400 °C, on each nm². Only the largest amounts are given.", "doses": [{"dose": "TiBr4", "gases_given_off_less_taken_up": {"TiBr4(g)": -0.91, "TiBr3(g)": 0.81, "SiBr2(g)": 0.24}, "left_after_its_purge": {"Si*": 14, "TiBr3*": 1.8, "Br*": 0.77}, "change_in_solids": {"TiSi2(s)": -0.18, "TiSi(s)": 0.12}}, {"dose": "SiH2Cl2", "gases_given_off_less_taken_up": {"SiH2Cl2(g)": -530, "H2(g)": 530, "SiCl2(g)": 530, "SiHCl3(g)": 0.48, "HBr(g)": 0.33, "TiBr4(g)": 0.099, "HCl(g)": 0.042}, "left_after_its_purge": {"Si*": 14, "TiBr3*": 1.6, "Br*": 0.37}, "change_in_solids": {"TiSi2(s)": 0.18, "TiSi(s)": -0.12}}]}, "simulated_window_up_to_400_°C": {"rev-vdW-DF2": "none", "r²SCAN+rVV10": "none", "optB88-vdW": "none", "RPBE": "none", "agreement": "No functional has one.", "rev-vdW-DF2, if every adsorbate crowds every other": "none", "rev-vdW-DF2, if a metal atom can join or leave the film with one halogen, as at a kink": "none"}}